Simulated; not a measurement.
{"formula": "Lu2Ti2O7", "space_group": "Fd-3m", "property": "vacancy", "of": {"defect": "O vacancy", "site": ["O", "48f", 0.4179, 0.125, 0.125], "charge": 0}, "method": {"name": "r²SCAN supercell, relaxed in a fixed cell", "program": "dft", "known_error": "In 25 pure metals the vacancy's energy was 0.3 eV from the measured one on average and up to 1.1 eV off, and O's in twelve oxides 0.8 eV and up to 1.9; no alloy or metallic compound was checked, and of magnetic compounds only two oxides, whose O vacancies were 0.3 and 0.9 eV too high."}, "notes": ["It is in a supercell of 88 atoms that repeats every 10.0 Å.", "In the compound the chemical potential of O is at most its element's, and wherever it is lower, the vacancy costs less by as much.", "Only the neutral defect was calculated, though in a crystal with a gap a charged one may cost less.", "An element's sites are numbered in the order in which the structure lists them.", "The remaining notes are on the crystal's structure and ground state.", "A real form can lie above another if it is made at high pressure or temperature. DFT can also misrank two forms, as r²SCAN puts rutile above anatase, and hcp Co above bcc.", "In a wide-gap oxide of Ti, V, Nb, Ta, Mo or W, the gap in r²SCAN is typically 0 to 15% below the measured edge of absorption, by our tests."], "structure": {"origin_choice": 2, "cell": {"a": 9.999}, "sites": [["Lu", "16c", 0, 0, 0], ["Ti", "16d", 0.5, 0.5, 0.5], ["O", "8a", 0.125, 0.125, 0.125], ["O", "48f", 0.4179, 0.125, 0.125]], "relaxed_in": "r²SCAN", "starting_structure": "a calculated one from the Materials Project"}, "values": {"formation_energy_with_its_atom_put_in_its_element_eV": 5.17, "the_same_with_no_atom_moved_eV": 6.18, "element_as": "O₂ molecules", "change_of_net_moment_muB": 2.0}, "ground_state": {"method": "r²SCAN", "program": "dft", "energy_above_hull_meV_per_atom": 19, "magnetic_order": "none"}, "notes_on_the_results": {"notes": ["Of the sites that DFT relaxed, the cheapest is O2.", "Relaxing moves the nearest atoms: 2 Ti by 0.28 Å outwards on average.", "The crystal's gap in r²SCAN is 3.07 eV, and the vacancy leaves 2.0 electrons in it, about 2.4 eV above the valence band.", "A learned potential (PET-OMat) gave DFT its first guess, and found no other low minimum by pushing the atoms around this vacancy. A further site was relaxed only with that potential, which puts O1 higher, though it can misrank them.", "The remaining notes are on the crystal's structure and ground state.", "The crystal lies 19 meV per atom above another structure of this formula, one built by analogy with a form of Tb₂Ti₂O₇, in space group P2_1."]}, "run_times": {"this_property": ["The learned potential PET-OMat, relaxations of a supercell with a vacancy (87 atoms, 2 defect positions): 2.9 min on 16 vCPUs (AMD EPYC).", "r²SCAN relaxation in a fixed cell, 3 runs (2×2×2 k-mesh): from 54 s (88 atoms, 7 steps) to 96 s (87 atoms, spin-polarised, 7 steps) on 16 vCPUs (AMD EPYC), summing to 3.5 min.", "r²SCAN single point, 8 runs: from 41 s (87 atoms, 2×2×2 k-mesh, spin-polarised) to 95 s (87 atoms, 3×3×3 k-mesh, spin-polarised) on 16 vCPUs (AMD EPYC), summing to 7.7 min.", "r²SCAN single point, 2 runs (22 atoms): 4 s (32 k-points) and 6 s (108 k-points) on 4 vCPUs (AMD EPYC).", "Together these used 3.8 vCPU-hours.", "Its runs, timed or not, include those on the perfect crystal, but not any shared ones behind its element's energy."]}}